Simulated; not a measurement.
{"material": "amorphous As₃₉Se₄₂S₁₉", "nominal_atomic_percent": {"As": 39.0, "S": 19.0, "Se": 42.0}, "how_its_cells_were_made": "A learned potential (a NEP) cooled 6 melts of about 100 atoms (starting temperature 1200 K) at 0.7 K/ps, under 0.3 GPa, and another, PET-MAD, annealed them. VASP, in r²SCAN+rVV10 without spin, then relaxed each glass's atoms and volume at 0 K. The melts were cooled under a load, which was chosen to bring six trial glasses near their measured densities. So fast a quench leaves more disorder than a real glass has, and the composition may really crystallise or unmix.", "cell": "Number 1 of 6. One cell's values scatter about the glass's.", "atoms_in_the_cell": {"As": 38, "S": 19, "Se": 41}, "structure": {"method": "A learned potential's quench, last relaxed in r²SCAN+rVV10 by our DFT code.", "cubic_cell_side_angstrom": 14.004, "positions_angstrom": {"As": [[9.07, 6.59, 1.07], [9.44, 10.83, 10.24], [12.39, 2.12, 2.56], [8.82, 2.67, 1.45], [9.79, 10.66, 5.81], [12.51, 11.1, 8.02], [7.0, 7.62, 12.23], [2.03, 0.78, 9.76], [7.38, 3.38, 11.26], [3.64, 1.86, 2.73], [13.16, 6.65, 4.94], [10.63, 4.5, 4.14], [12.77, 7.57, 1.38], [4.34, 1.31, 6.03], [0.89, 13.26, 2.2], [6.02, 4.83, 2.58], [10.05, 0.45, 9.13], [11.06, 3.13, 12.36], [5.6, 1.61, 0.36], [12.44, 4.7, 9.38], [5.94, 8.15, 9.04], [1.58, 4.21, 6.72], [10.47, 8.55, 3.33], [3.32, 6.99, 12.26], [2.96, 9.88, 10.05], [11.02, 9.03, 12.65], [3.05, 12.42, 7.79], [9.56, 3.71, 7.58], [0.25, 1.72, 13.67], [1.9, 10.12, 3.82], [13.93, 10.06, 11.26], [8.02, 12.05, 4.67], [11.2, 10.92, 3.73], [3.85, 6.65, 5.24], [4.21, 9.9, 1.31], [5.96, 9.18, 5.67], [0.29, 9.84, 6.78], [13.89, 5.38, 12.8]], "S": [[12.25, 12.83, 6.54], [8.91, 6.47, 12.81], [0.46, 2.62, 1.77], [1.44, 4.15, 9.02], [4.31, 13.76, 0.09], [0.79, 13.55, 13.94], [7.33, 4.12, 7.7], [7.88, 7.76, 10.14], [5.33, 8.46, 2.67], [10.08, 5.38, 6.14], [7.13, 4.04, 0.7], [1.63, 0.21, 7.57], [1.01, 11.5, 5.4], [0.22, 7.47, 13.61], [7.03, 9.56, 7.62], [12.99, 6.29, 10.91], [8.92, 8.7, 4.97], [9.34, 8.83, 1.38], [12.68, 8.82, 5.55]], "Se": [[2.21, 4.86, 12.4], [9.04, 1.83, 12.1], [11.42, 5.66, 0.87], [11.88, 1.19, 13.56], [3.94, 4.8, 6.77], [2.32, 1.49, 4.73], [5.38, 12.24, 12.92], [5.37, 5.83, 11.67], [12.6, 2.61, 10.56], [5.28, 9.83, 10.68], [2.42, 7.54, 10.09], [0.07, 11.91, 9.66], [11.15, 9.08, 10.21], [5.78, 6.84, 1.19], [8.75, 2.97, 3.87], [6.88, 2.43, 9.05], [12.62, 13.76, 2.91], [12.57, 10.89, 13.05], [3.71, 4.27, 2.27], [2.09, 10.66, 12.18], [9.41, 12.17, 2.71], [5.67, 1.49, 4.01], [3.71, 8.76, 6.51], [10.05, 5.04, 9.54], [12.5, 3.08, 4.8], [4.68, 12.9, 6.12], [6.28, 6.76, 5.37], [3.93, 11.32, 3.26], [4.04, 13.48, 9.79], [5.66, 1.84, 11.96], [0.55, 10.89, 1.95], [0.47, 6.76, 2.91], [9.0, 10.36, 12.58], [8.51, 13.04, 7.95], [0.89, 6.54, 6.61], [7.61, 0.57, 1.21], [3.19, 2.87, 9.44], [8.49, 0.15, 5.86], [10.61, 12.86, 10.84], [6.27, 10.92, 0.64], [12.09, 0.6, 7.79]]}}, "density": {"method": "The volume that VASP's r²SCAN+rVV10 gave after the learned potential's quench.", "known_error": "It was about 4% under the measured density in 32 chalcogenide glasses and films.", "g_per_cm3": 4.05}, "thermal_conductivity": {"method": "Calculated by the harmonic theory of Allen and Feldman, in r²SCAN+rVV10 without spin, by our plane-wave PAW DFT code. That relaxed the cell's atoms again at its volume, to 0.003 eV/Å, and found its force constants by perturbation theory, at 300 eV and Γ. They were interpolated to 4×4×4 wavevectors, with the long-ranged forces of the Born charges. A mode's diffusivity sums its couplings to the others by the heat flux, and we gave that sum's delta function a Gaussian's standard deviation of 0.45 meV, which is four spacings of the lower half of the modes. The modes have Bose–Einstein statistics, and the structure is frozen at every temperature. Anharmonicity, the long free paths of sound waves, any electrons' heat and a film's interfaces are left out.", "known_error": "It usually reads low, and it failed its check on changes. For about 35 chalcogenide glasses and films at room temperature, it gave a median of about 0.75 of the measured value, and 0.6 to 1.15 for eight in ten. Most bulk selenides read about 0.7, as did Ge₂Sb₂Te₅, the best-measured film, while one laboratory's films and two Te-rich glasses mostly read high. It followed the changes among bulk Ge–Ga–Se glasses, but among like tellurides it did worse than assuming none. Other temperatures are unchecked, and many such glasses soften or crystallise below 600 K.", "at_300_k_w_per_m_k": 0.148, "along_x_y_and_z_at_300_k_w_per_m_k": [0.16, 0.124, 0.161], "by_temperature_w_per_m_k": {"100 K": 0.133, "150 K": 0.141, "200 K": 0.145, "250 K": 0.147, "300 K": 0.148, "400 K": 0.149, "500 K": 0.15, "600 K": 0.15}}, "dielectric_response": {"method": "Perturbation theory in r²SCAN+rVV10 by our DFT code, on one shifted k-point, with the ions' part from the harmonic modes at Γ. One soft mode can dominate that part in a cell.", "known_error": "These weren't checked against measurements, and defect levels in a quenched cell's gap can inflate them. In 99 chalcogenide cells the electronic constant was a median 6% above that of a method in VASP, and the static one 9%.", "electronic_dielectric_constant": 7.58, "static_dielectric_constant": 10.2, "mean_born_charges_e": {"As": 1.76, "S": -1.32, "Se": -1.02}}, "run_times": ["r²SCAN+rVV10 relaxation, perturbation theory with a field and Allen–Feldman sums in our DFT code (98 atoms): 1,122 s on 16 vCPUs (AMD EPYC)."]}